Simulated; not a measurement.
{"formula": "Sr3Pt7Sn2", "space_group": "R-3m", "property": "optical response and colour of a metal", "method": {"name": "r²SCAN", "program": "dft", "known_error": "In our tests on 21 metals, its reflectance near 633 nm missed the measured one by 4 percentage points in the median, but by 19 to 28 in copper, TiN and AuAl₂, and in an earlier test by 38 in VN."}, "notes": ["The spectrum is that of independent particles, without local fields or spin–orbit coupling. The free electrons' damping isn't calculated, but taken as 0.1 eV. The transitions between bands are smeared by 0.1 eV, and their lifetimes, which would smooth peaks and dips, are left out.", "A reflectance is a flat surface's at normal incidence, and the colour is that of its mirror reflection in daylight. They and ε are means over polarisations. The film is free-standing and has that mean ε, and the sunlight is AM1.5G. The sphere is far smaller than the wavelength, and a value for a range is a mean over photon energy.", "The lowest plasmon is taken as the first energy at which ε₁ rises through zero with an ε₂ under 2, or under 5 if that zero is sharp. The strongest peak of energy loss can lie far higher. Over 8 eV ε₁ often grazes zero, so the plasmon can be many eV wide, and another zero could have counted. Its energy hasn't been tested against measurement."], "values": {"unscreened_plasma_energy_of_free_electrons_eV": 3.73, "least_unscreened_plasma_energy_over_polarisations_eV": 2.53, "polarisation_of_plasmon_and_onset": "along c", "lowest_plasmon_eV": 11.51, "interband_onset_eV": null, "reflectance_percent": {"450 nm": 49, "550 nm": 57, "633 nm": 63, "650 nm": 63}, "permittivity_at_633_nm": {"ε1": -7.3, "ε2": 16}, "interband_ε2": {"0.5 eV": 66, "0.75 eV": 51, "1 eV": 45, "1.25 eV": 38, "1.5 eV": 25, "2 eV": 15, "3 eV": 9.7, "5 eV": 5.7}, "plasmonic_quality_−ε1/ε2_at_633_nm": 0.46, "colour_CIELAB": {"L*": 81, "a*": 2, "b*": 7, "C*": 8}, "sunlight_absorbed_by_an_opaque_piece_percent": 38, "daylight_through_a_10_nm_film_percent": 31, "width_of_hyperbolic_range_eV": 0.0, "absorption_of_a_small_sphere_in_water_um2_per_um3": {"400 to 700 nm": 21, "700 to 1350 nm": 4.1}, "mean_interband_ε2_from_800_to_2500_nm": 43}, "structure": {"cell": {"a": 5.725, "c": 26.108}, "sites": [["Sr", "3a", 0, 0, 0], ["Sr", "6c", 0, 0, 0.1416], ["Pt", "3b", 0, 0, 0.5], ["Pt", "18h", 0.1647, 0.8353, 0.4149], ["Sn", "6c", 0, 0, 0.3317]], "relaxed_in": "r²SCAN", "starting_structure": "a calculated one from the Alexandria database"}, "ground_state": {"method": "r²SCAN", "program": "dft", "energy_above_hull_meV_per_atom": 73, "magnetic_order": "none"}, "notes_on_the_results": {"notes": ["The free electrons' plasma energy is 3.73 eV (2.5 across c and 5.4 along c). The plasmon is given for light polarised along c, where the crystal conducts best. That polarisation's ε₁ first rises through zero at 4.92 eV, but with an ε₂ of 5.3 that is too damped to count as a plasmon. The lowest zero that is sharp, or has little loss, is the plasmon at 11.51 eV.", "For light polarised along c, the ε₂ of the transitions between bands is already over 1 at 0.3 eV, the lowest energy that is looked at, so no onset is given. A clear window, in which it stays under 1 just above the plasmon, is looked for only where the plasmon lies under 5 eV.", "At 633 nm, by axis, ε is −2.7 + 18i across c and −16 + 11i along c. Depending on the polarisation, it reflects 55% across c and 78% along c, a contrast of 23 points.", "The absorption of a small sphere of it in water has no strong, clear peak between 0.5 and 5 eV, but rises to 59 μm² per μm³ by 5 eV. The sphere's plasmon needs ε₁ near −3.5 and a small ε₂.", "From 5.71 eV to 7.54 eV, ε₁ is negative for one polarisation and positive for another, and that is the widest of several such stretches. But to count as hyperbolic it has to be larger in size than ε₂ in both, and no such range is 0.05 eV wide. Within that stretch it comes nearest at 5.99 eV, where ε is 0.99 + 6.3i across c and −0.92 + 5.9i along c."]}, "run_times": {"this_property": ["r²SCAN single point with independent-particle optics (12 atoms, 256 k-points, 214 bands, k·p interpolation between the k-points): 89 s on 4 vCPUs (Intel Xeon)."]}}